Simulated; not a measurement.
{"formula": "NaLi3SiO4", "space_group": "I4_1/a", "property": "point defect", "of": {"defect": "Si vacancy"}, "method": {"name": "HSE06 supercell at one k-point, with the atoms held where r²SCAN left them after a search in PBEsol, and corrected for its size", "program": "VASP 6.6.1, with our DFT code for the band gap and the permittivities, and pydefect 0.10.1 for the correction"}, "notes": ["Charges from +4 to −4 were calculated, in a supercell of 72 atoms whose images lie 9.9 Å apart. There, at one mean-value k-point, away from Γ, VASP relaxed 76 defect structures with PBEsol, and then, with r²SCAN, the best at each charge that the defect held. A relaxation stops, often at its first step in the second functional, once it is predicted to gain under 4 meV more in the first or 8 meV in the second, and that gain is counted. One that runs out of steps may have up to 50 meV left. The size correction (after Kumagai and Oba) uses a static permittivity of 7.4 to 8.1 by axis.", "The remaining notes are on the crystal's structure and ground state.", "The gap in r²SCAN is typically 20 to 30% too narrow, by our tests."], "caution": "Some of these results are doubtful; see the notes after them.", "structure": {"origin_choice": 2, "cell": {"a": 10.731, "c": 12.571}, "sites": [["Na", "16f", 0.2214, 0.0136, 0.4046], ["Li", "16f", 0.0003, 0.385, 0.3212], ["Li", "16f", 0.0201, 0.092, 0.056], ["Li", "16f", 0.03, 0.0895, 0.5632], ["Si", "16f", 0.0383, 0.0691, 0.8054], ["O", "16f", 0.0397, 0.3982, 0.9138], ["O", "16f", 0.0519, 0.4234, 0.7009], ["O", "16f", 0.0829, 0.4235, 0.1834], ["O", "16f", 0.0951, 0.4138, 0.453]], "relaxed_in": "r²SCAN", "starting_structure": "a measured one from the Crystallography Open Database"}, "values": {"host_band_gap_eV": 6.47, "stable_charges": [2, 1, 0, -2, -3, -4], "further_charges_may_be_stable": true, "transition_levels": [{"charges": "+2/+1", "above_valence_band_eV": 1.54, "below_conduction_band_eV": 4.94}, {"charges": "+1/0", "above_valence_band_eV": 1.77, "below_conduction_band_eV": 4.7}, {"charges": "0/-2", "above_valence_band_eV": 3.2, "below_conduction_band_eV": 3.27}, {"charges": "-2/-3", "above_valence_band_eV": 4.06, "below_conduction_band_eV": 2.42}, {"charges": "-3/-4", "above_valence_band_eV": 4.32, "below_conduction_band_eV": 2.15}]}, "ground_state": {"method": "r²SCAN", "program": "our DFT code", "energy_above_hull_meV_per_atom": 0, "magnetic_order": "none"}, "notes_on_the_results": {"notes": ["VASP then ran HSE06 on eight of the defect's structures and on the perfect cell, with the atoms held. Those are the states that were stable in r²SCAN or might become so, and the hybrid hasn't tested any other charge. The valence-band top is the perfect cell's highest level, moved by r²SCAN's step from its k-point to the true top, and the gap of 6.5 eV is HSE06's by our DFT code.", "As the Fermi level rises through the gap, the defect's charge goes from +2 to +1, then 0, then −2, then −3, then −4. (+2/+1) lies 1.54 eV above the valence-band top and 4.94 eV below the conduction-band bottom. (+1/0) lies 1.77 eV above the valence-band top and 4.70 eV below the conduction-band bottom. (0/−2) lies 3.20 eV above the valence-band top and 3.27 eV below the conduction-band bottom. It takes more than one electron at once (negative U), and there the charge −1 lies 0.19 eV higher. (−2/−3) lies 4.06 eV above the valence-band top and 2.42 eV below the conduction-band bottom. (−3/−4) lies 4.32 eV above the valence-band top and 2.15 eV below the conduction-band bottom.", "Counting from the valence-band top, the study from r²SCAN's energies, in the same gap, has (+3/+2) at 0.02 eV; (+2/+1) at 1.42 eV; (+1/0) at 1.93 eV; (0/−1) at 3.09 eV; (−1/−2) at 3.13 eV; (−2/−3) at 3.70 eV; (−3/−4) at 4.54 eV.", "At a charge of −4, one Li atom nearby moves 2.6 Å, into the empty site, and then has 4 O at 1.86 to 2.22 Å. At a charge of −3, with one unpaired electron and 70% of the atoms' spin on one O, one Li atom nearby moves 2.6 Å, into the empty site, and then has 4 O at 1.84 to 2.10 Å. At a charge of −2, one Li atom nearby moves 1.4 Å towards the site, and then has 4 O at 1.81 to 2.20 Å, while 2 other Li atoms move 0.7 to 0.8 Å towards the site, and two O have formed a bond of 1.53 Å. At a charge of 0, one O atom nearby moves 1.3 Å towards the site, and then has 2 O at 1.47 Å. At a charge of +1, with one unpaired electron and 74% of the atoms' spin on two O, one O atom nearby moves 1.7 Å, and then has 1 O at 1.45 Å, while one other O atom moves 1.6 Å, and 4 atoms have between them formed 2 O–O bonds of 1.42 to 1.45 Å.", "At a charge of +3, HSE06 leaves a force of 1.4 eV/Å, net of any in the perfect cell, on an atom of a localised state that misses being stable by 0.30 eV, so that state might gain up to some tenths of an eV by relaxing.", "At a charge of +4 at least one starting structure didn't settle, or rearranged the whole cell, and is left out. At a charge of −2 or above, the vacancy's holes can bond the anions around it in many ways. So further starting structures brought those anions together, or moved one towards the empty site. The most promising new structures, if any, were also relaxed in r²SCAN, and count where it finds them clearly lower. A still lower one isn't ruled out.", "At a charge of −4 and −3 it has in effect become Li on Si's site beside a vacancy of Li. No barrier to that change was calculated, so a plain vacancy may persist, with other levels. Only the nearest neighbours are listed, so longer bonds may be left out.", "The study in r²SCAN has these doubts, which the hybrid hasn't tested. With the Fermi level at the conduction-band bottom, Li on Si's site and a distant vacancy of Li together cost 2.1 eV less, so there this vacancy may turn into such a pair.", "The charge +1 is stable by only 0.11 eV, which is within this method's error, so it may not be stable at all. HSE06 often makes so wide a gap too narrow, by a few tenths of an eV or, in the widest, by over 2 eV, so levels may lie further from one edge or both than is given, and one just inside the true gap may be missed."], "on_the_method": {"known_error": "This sort of defect wasn't checked systematically, but donors' levels deeper than 0.1 eV were 0.3 eV from measured ones on average, and anion vacancies' 0.5 eV."}}, "run_times": {"this_property": ["Our DFT code, r²SCAN single point (72 atoms, 16 k-points): 7 s on 16 vCPUs (AMD EPYC).", "Our DFT code, HSE06 single point with band energies (72 atoms, 2×2×2 k-mesh, bands at 2 k-points): 4.9 min on 16 vCPUs (AMD EPYC).", "Our DFT code, r²SCAN single point with band energies (72 atoms, 3×3×3 k-mesh, bands at 4 k-points): 11 s on 16 vCPUs (AMD EPYC).", "Our DFT code, r²SCAN DFPT Γ-point phonons, permittivity and Born charges with their ground state (72 atoms, 16 k-points, further k-points of its own for the field's response): 4.5 min on 16 vCPUs (AMD EPYC).", "pydefect, finite-size charge corrections, 78 runs: 2 to 4 s each on 4 vCPUs, summing to 2.9 min.", "Its runs, timed or not, include those on the perfect crystal, and the semilocal search for the defect's structures."]}}